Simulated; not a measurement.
{"formula": "CoS2", "space_group": "Pa-3", "property": "plasma frequency and Fermi velocity", "method": {"name": "r²SCAN", "program": "The DFT code and BoltzTraP2 26.3.1", "known_error": "In our tests on 28 metals, its plasma frequencies missed the measured ones by 13% in the median and were mostly too high, most of all in the magnets Fe and FeSn, at 1.7 and 2.6 times the measured."}, "notes": ["BoltzTraP2 interpolated the bands from 1325 irreducible k-points. The sums over the Fermi surface are at 300 K, without spin–orbit coupling. The plasma frequency is Drude's, unscreened. All electrons are taken to have one mean free path λ, which isn't calculated. Correlations that make electrons heavier are left out.", "These are the figures of the magnetic order that is given, and can change much with that order.", "The remaining notes are on the crystal's structure and ground state.", "Without a U, r²SCAN can turn an insulating sulfide or selenide with moments into a metal, as r²SCAN did GaV₄S₈ in our tests, though most such metals had no gap in HSE06 either.", "r²SCAN can give a metal moments that are too large, or that the real one lacks, and can choose the wrong order."], "caution": "The crystal's structure or ground state is in some doubt; see the notes after the results.", "structure": {"cell": {"a": 5.527}, "sites": [["Co", "4a", 0, 0, 0], ["S", "8c", 0.3904, 0.3904, 0.3904]], "relaxed_in": "r²SCAN", "starting_structure": "a measured one from the Crystallography Open Database"}, "values": {"plasma_frequency_eV": 2.52, "rms_fermi_velocity_1e5_m_per_s": 3.19, "resistivity_times_mean_free_path_1e-16_ohm_m2": 30.4, "spin_polarisation_of_current_percent": 100}, "ground_state": {"method": "r²SCAN", "program": "dft", "energy_above_hull_meV_per_atom": 0, "magnetic_order": "ferromagnetic"}, "notes_on_the_results": {"notes": ["The mean plasma frequency is 2.52 eV for the majority spin and 0.00 eV for the minority spin, which add in squares. In these sums the two spins have 0.33 and 0.00 states per eV and atom. With one relaxation time, the current's spin polarisation is 100%, in favour of the majority spin.", "The remaining notes are on the crystal's structure and ground state.", "The Co ions lie on a symmetry axis and, by a rough count from the net moment, may have their d level partly filled, and no run started from a Jahn–Teller distortion that alternates from ion to ion. So r²SCAN could have missed a gap that needs such a distortion, or an order of the orbitals or charges."]}, "run_times": {"this_property": ["r²SCAN single point with band energies, 10 runs (12 atoms, 9×9×9 k-mesh, spin-polarised): from 12 s (bands at 35 k-points) to 81 s (bands at 662 k-points) on 16 vCPUs, summing to 6.2 min.", "BoltzTraP2, band interpolation and Boltzmann transport, 5 runs (12 atoms, 8 bands): from 4 s (35 irreducible k-points) to 19 s (1,325 irreducible k-points) on 4 vCPUs (AMD EPYC), summing to 42 s.", "Together these used 1.7 vCPU-hours."]}}